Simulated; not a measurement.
{"formula": "CaYRhAg", "space_group": "P4mm", "property": "Bader charges", "method": {"name": "r²SCAN, with Bader's analysis of the density", "program": "our DFT code", "known_error": "In our tests on over 100 crystals, our DFT code's and VASP's mean charges of an element differed by 0.01 e in the median, and by about 0.3 e at most, in perchlorates, where our DFT code's match a calculation with all the electrons."}, "notes": ["A Bader charge is not an oxidation state: in a salt it's usually smaller, and in an alloy it also counts how the atoms share the space.", "Our own script averages the atoms' charges, and gives any maximum of the density on a bond between two like atoms of a non-metal or metalloid to those atoms.", "Electrons between the atoms, as in an electride, count as an atom's unless the density has a maximum there."], "values": {"mean_charges_e": {"Ca": 1.31, "Y": 1.58, "Rh": -1.73, "Ag": -1.17}, "mean_basin_volumes_Å3": {"Ca": 14.3, "Y": 15.5, "Rh": 28.9, "Ag": 30.1}}, "structure": {"cell": {"a": 3.482, "c": 7.322}, "sites": [["Ca", "1a", 0, 0, 0], ["Y", "1a", 0, 0, 0.457], ["Rh", "1b", 0.5, 0.5, 0.2554], ["Ag", "1b", 0.5, 0.5, 0.7206]], "relaxed_in": "r²SCAN", "starting_structure": "a calculated one from the Alexandria database"}, "ground_state": {"method": "r²SCAN", "program": "our DFT code", "energy_above_hull_meV_per_atom": 94, "magnetic_order": "none"}, "run_times": {"this_property": ["Our DFT code, r²SCAN single point with Bader charges (4 atoms, 2,352 k-points): 33 s on 4 vCPUs (Intel Xeon)."]}}